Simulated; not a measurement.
{"formula": "SrSn2Cl6·5H2O", "space_group": "C2/c", "property": "relaxed structure and formation energy", "method": {"name": "r²SCAN+rVV10", "program": "dft", "known_error": "On molecular and organic crystals with hydrogen in our tests, none with a Hubbard U, it put 14 formation energies 0.1 eV per atom below their measured enthalpies, and made volumes 5% too small, on average. Its competing phases and elements may have used any of our builds. Put on one zero, their energies agreed within 0.13 meV per atom in nine of ten, but about one magnetic run in fifty ended in another state."}, "notes": ["The values with spin–orbit coupling rest on a further run, with no atom moved. All the others leave it out.", "The hull is built from a list of measured and predicted phases of these elements, in the same method. Most of those were relaxed by a learned potential and then loosely by DFT, which in a few left the potential's cell as it was.", "The formation energy leaves out zero-point energy, which matters with so much hydrogen.", "A label such as O1 counts that element's sites, in the structure's order.", "Our list of phases has no other structure of this formula, so none was compared.", "The gap in r²SCAN+rVV10 is typically 20 to 30% too narrow, by our tests."], "structure": {"cell": {"a": 14.737, "b": 11.898, "c": 8.95, "beta": 115.77}, "sites": [["Sr", "4e", 0, 0.0076, 0.25], ["Sn", "8f", 0.1331, 0.3954, 0.9806], ["O", "4e", 0, 0.218, 0.25], ["O", "8f", 0.0757, 0.0911, 0.5627], ["O", "8f", 0.1822, 0.0737, 0.3152], ["H", "8f", 0.0573, 0.2673, 0.2741], ["H", "8f", 0.0567, 0.1702, 0.5439], ["H", "8f", 0.1489, 0.0936, 0.6241], ["H", "8f", 0.1861, 0.117, 0.2259], ["H", "8f", 0.2226, 0.1152, 0.4157], ["Cl", "8f", 0.0576, 0.3668, 0.5935], ["Cl", "8f", 0.1416, 0.1739, 0.9634], ["Cl", "8f", 0.1909, 0.3592, 0.3004]], "relaxed_in": "r²SCAN+rVV10", "before_relaxation": {"source": "a calculated one from the Materials Project", "space_group": "C2/c", "cell": {"a": 15.222, "b": 12.011, "c": 9.295, "beta": 116.37}, "sites": [["Sr", "4e", 0, 0.0085, 0.25], ["Sn", "8f", 0.1326, 0.3931, 0.979], ["O", "4e", 0, 0.2206, 0.25], ["O", "8f", 0.0776, 0.093, 0.5636], ["O", "8f", 0.1755, 0.0813, 0.314], ["H", "8f", 0.0545, 0.2697, 0.262], ["H", "8f", 0.0585, 0.1721, 0.5464], ["H", "8f", 0.1501, 0.0967, 0.62], ["H", "8f", 0.1816, 0.1156, 0.223], ["H", "8f", 0.2096, 0.132, 0.4043], ["Cl", "8f", 0.0544, 0.3653, 0.5976], ["Cl", "8f", 0.1444, 0.1704, 0.9693], ["Cl", "8f", 0.1895, 0.3645, 0.293]]}}, "values": {"formation_energy_eV_per_atom": -1.358, "energy_above_hull_meV_per_atom": 2, "cohesive_energy_eV_per_atom": 3.62, "band_gap_eV": 4.23, "gap_is_direct": false, "least_direct_gap_eV": 4.3, "density_g_per_cm3": 2.95, "volume_Å3_per_atom": 14.72, "magnetic_order": "none", "formation_energy_with_spin_orbit_eV_per_atom": -1.356, "band_gap_with_spin_orbit_eV": 4.14, "least_direct_gap_with_spin_orbit_eV": 4.21, "dimensions_of_bonding": 1, "is_polar": false, "nearest_neighbours_Å": {"O–H": 0.97, "H–Cl": 2.17, "Sr–O": 2.5, "Sn–Cl": 2.61}, "neighbours": {"Sr": "7 O at 2.50 to 2.71 Å and 2 Cl at 3.03 Å [SrO₇Cl₂ tricapped trigonal prism]", "Sn": "5 Cl (3 at 2.61 to 2.65 and 2 at 3.16 to 3.24 Å) [1 more Cl at 3.35 Å]", "O1 and O3": "2 H at 0.97 Å (105 to 106° apart) and 1 Sr at 2.50 to 2.61 Å", "O2": "2 H at 0.98 Å (103° apart) and 2 Sr at 2.66 and 2.71 Å (Sr–O–Sr 113°)", "H1 and H3": "1 O at 0.97 to 0.98 Å, facing 1 Cl at 2.17 to 2.23 Å (O–H···Cl 161 to 170°)", "H2, H4 and H5": "1 O at 0.97 to 0.98 Å, facing 1 Cl at 2.25 to 2.38 Å (O–H···Cl 155 to 160°)", "Cl1": "1 H at 2.38 Å (bonded to another atom) and 2 Sn at 2.61 and 3.16 Å (Sn–Cl–Sn 95°)", "Cl2": "1 H at 2.25 Å (bonded to another atom), 2 Sn at 2.65 and 3.24 Å and 1 Sr at 3.03 Å", "Cl3": "2 H at 2.17 and 2.23 Å (bonded to other atoms) and 1 Sn at 2.64 Å"}, "shortest_distances_of_other_pairs_Å": {"Sn–O": 3.31}, "lowest_mixture_of_other_formulas": [{"formula": "SnCl2·2H2O", "space_group": "P2_1/c", "share_of_atoms": 0.562, "formation_energy_eV_per_atom": -1.137, "structure_is_from": "the Materials Project"}, {"formula": "SrCl2·2H2O", "space_group": "C2/c", "share_of_atoms": 0.375, "formation_energy_eV_per_atom": -1.719, "structure_is_from": "the Materials Project"}, {"formula": "SnCl2", "space_group": "Pnma", "share_of_atoms": 0.062, "formation_energy_eV_per_atom": -1.218, "structure_is_from": "the Materials Project"}], "energy_above_that_mixture_meV_per_atom": 2}, "notes_on_the_results": {"notes": ["DFT reaches this structure both by itself and after a learned potential has taken the relaxation's first steps. No distortion of lower symmetry was looked for, except any that an order of spins or orbitals brings, so the crystal may be unstable against one.", "Through its 7 O and 2 Cl, Sr shares edges with 2 Sr, and corners with 4 Sn. Through its 5 Cl, Sn shares edges with 2 Sn, and corners with 2 Sr.", "The strongest bonds, judged by their lengths, form chains, and the shortest contact between those is H–Cl at 2.23 Å. Between atoms other than H it is O–Cl at 3.17 Å.", "The formation energy is relative to fcc Sr (ferromagnetic in r²SCAN+rVV10, unlike the real metal; the moments lower that metal by about 8 meV per Sr atom), grey Sn, O₂ molecules, H₂ molecules and Cl₂ molecules.", "The relaxed crystal is itself among the listed phases, one from the Materials Project, and the Materials Project or the COD lists a sample in its space group.", "No moments survive from a start with parallel spins.", "The band gap is indirect, from the zone-boundary point k = (1, 0, 0) to the zone-boundary point k = (0.5, 0.5, 0). The least direct gap lies at a point near k = (0.57, 0.43, −0.07). Here k is in the reciprocal axes of the conventional cell."]}, "run_times": {"relaxation_and_ground_state": ["The learned potential PET-MAD, first guess at the structure, which DFT may not use (48 atoms): 26 s on 4 vCPUs (AMD EPYC).", "r²SCAN+rVV10 single point, 3 runs (48 atoms): from 12 s (12 k-points) to 21 s (18 k-points, spin-polarised) on 16 vCPUs (AMD EPYC), summing to 47 s.", "r²SCAN+rVV10 relaxation, 4 runs (48 atoms): from 15 s (12 k-points, 5 steps) to 38 s (18 k-points, 10 steps) on 16 vCPUs (AMD EPYC), summing to 92 s.", "r²SCAN+rVV10 single point with band energies, 3 runs (48 atoms, 18 k-points): from 19 s (bands at 30 k-points) to 35 s (bands at 60 k-points) on 16 vCPUs (AMD EPYC), summing to 82 s.", "r²SCAN+rVV10+SOC single point with band energies (48 atoms, 12 k-points, bands at 12 k-points): 35 s on 16 vCPUs (AMD EPYC).", "Together these used 70 vCPU-minutes."]}}